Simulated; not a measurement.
{"formula": "Ca3AgIn12", "space_group": "P4/mmm", "property": "plasma frequency and Fermi velocity", "method": {"name": "r²SCAN", "program": "The DFT code and BoltzTraP2 26.3.1", "known_error": "In our tests on 28 metals, its plasma frequencies missed the measured ones by 13% in the median and were mostly too high, most of all in the magnets Fe and FeSn, at 1.7 and 2.6 times the measured."}, "notes": ["BoltzTraP2 interpolated the bands from 900 irreducible k-points. The sums over the Fermi surface are at 300 K, without spin–orbit coupling. The plasma frequency is Drude's, unscreened. All electrons are taken to have one mean free path λ, which isn't calculated. Correlations that make electrons heavier are left out."], "values": {"plasma_frequency_eV": 5.95, "rms_fermi_velocity_1e5_m_per_s": 9.39, "resistivity_times_mean_free_path_1e-16_ohm_m2": 13.9, "lowest_plasma_frequency_eV": 4.91, "highest_plasma_frequency_eV": 6.41, "resistivity_times_mean_free_path_along_best_axis_1e-16_ohm_m2": 12.1, "resistivity_times_mean_free_path_along_worst_axis_1e-16_ohm_m2": 19.7}, "structure": {"cell": {"a": 4.645, "c": 18.631}, "sites": [["Ca", "1a", 0, 0, 0], ["Ca", "2g", 0, 0, 0.2572], ["Ag", "1b", 0, 0, 0.5], ["In", "1c", 0.5, 0.5, 0], ["In", "1d", 0.5, 0.5, 0.5], ["In", "2h", 0.5, 0.5, 0.2498], ["In", "4i", 0, 0.5, 0.128], ["In", "4i", 0, 0.5, 0.3863]], "relaxed_in": "r²SCAN", "starting_structure": "a calculated one from the Alexandria database"}, "ground_state": {"method": "r²SCAN", "program": "dft", "energy_above_hull_meV_per_atom": 49, "magnetic_order": "none"}, "notes_on_the_results": {"notes": ["The plasma frequency is 6.41 eV in the ab plane and 4.91 along c, with a root mean square of 5.95. On their own k-mesh, these sums have 0.39 states per eV and atom at the Fermi level.", "The resistivity times λ is 12.1 × 10⁻¹⁶ Ω m² in the ab plane and 19.7 along c, with a harmonic mean of 13.9."]}, "run_times": {"this_property": ["r²SCAN single point with band energies, 9 runs (16 atoms, 144 k-points): from 14 s (bands at 30 k-points) to 78 s (bands at 900 k-points) on 16 vCPUs, summing to 7.0 min.", "BoltzTraP2, band interpolation and Boltzmann transport, 5 runs (16 atoms): from 5 s (9 bands, 30 irreducible k-points) to 14 s (10 bands, 900 irreducible k-points) on 4 vCPUs (Intel Xeon), summing to 47 s.", "Together these used 1.9 vCPU-hours."]}}